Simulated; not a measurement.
{"formula": "Ti2RuPd", "space_group": "P4/mmm", "property": "Bader charges", "method": {"name": "r²SCAN, with Bader's analysis of the density", "program": "our DFT code", "known_error": "In our tests on over 100 crystals, our DFT code's and VASP's mean charges of an element differed by 0.01 e in the median, and by about 0.3 e at most, in perchlorates, where our DFT code's match a calculation with all the electrons."}, "notes": ["A Bader charge is not an oxidation state: in a salt it's usually smaller, and in an alloy it also counts how the atoms share the space.", "Our own script averages the atoms' charges, and gives any maximum of the density on a bond between two like atoms of a non-metal or metalloid to those atoms.", "Electrons between the atoms, as in an electride, count as an atom's unless the density has a maximum there."], "values": {"mean_charges_e": {"Ti": 1.42, "Ru": -1.52, "Pd": -1.32}, "mean_basin_volumes_Å3": {"Ti": 9.7, "Ru": 20.2, "Pd": 20.4}}, "structure": {"cell": {"a": 3.084, "c": 6.315}, "sites": [["Ti", "2g", 0, 0, 0.2375], ["Ru", "1c", 0.5, 0.5, 0], ["Pd", "1d", 0.5, 0.5, 0.5]], "relaxed_in": "r²SCAN", "starting_structure": "a calculated one from the Alexandria database"}, "ground_state": {"method": "r²SCAN", "program": "our DFT code", "energy_above_hull_meV_per_atom": 62, "magnetic_order": "none"}, "run_times": {"this_property": ["Our DFT code, r²SCAN single point with Bader charges (4 atoms, 3,388 k-points): 18 s on 4 vCPUs (AMD EPYC)."]}}